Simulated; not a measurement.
{"formula": "Hf3NbC4", "space_group": "Cmmm", "property": "orbital make-up of the electronic states", "method": {"name": "r²SCAN, with Löwdin's projections of the states", "program": "our DFT code", "known_error": "In our tests on 61 crystals, our DFT code and VASP agreed within 0.05 eV on a centre and 1 point on a share nine times in ten, but another choice of orbitals often changes a share by 10 to 60% of itself, and typically moves a centre by 0.1 eV, or by 0.3 for an early metal's d and 0.7 for a metal's p."}, "notes": ["Our DFT code projects the states on free atoms' orbitals, made orthogonal by Löwdin's method, and our own script averages over energy, so counts and shares are approximate.", "A shell's centre is the mean energy of the middle 80% of its filled states, over all its element's atoms, and its marks are the means around their 10% and 90% points. Its count includes its share of the bonds, so a formally empty shell has one too.", "Energies are from the Fermi level, and states are counted down to −17 eV. A shell may have gaps between its marks, so its centre is a mean and needn't be a level. Weight in a distant band can pull a mark far out, and the centre too.", "Densities of states are of both spins, and are converged to about 5%, except beside narrow peaks and in dips. Those at the Fermi level are averaged over about 0.1 eV, so beside a steep edge they take in its tail.", "The rest of the states lies in shells that aren't named, such as most elements' outer s, or in no orbital, as between the atoms. Most metals' empty p shells aren't projected on, so their neighbours' counts and shares take in part of that weight.", "These states are calculated without spin–orbit coupling, which would split Hf 5d."], "values": {"filled_shells": {"Hf 5d": {"electrons_per_atom": 2.8, "centre_eV": null, "lower_mark_eV": null, "upper_mark_eV": -1.9}, "Nb 4d": {"electrons_per_atom": 3.8, "centre_eV": null, "lower_mark_eV": null, "upper_mark_eV": -1.8}, "C 2p": {"electrons_per_atom": 3.3, "centre_eV": -3.56, "lower_mark_eV": -5.5, "upper_mark_eV": -1.6}}, "states_at_the_fermi_level_per_eV_per_atom": 0.19, "mean_states_per_eV_per_atom_in_ranges_from_the_fermi_level": {"−1.5 to 0 eV": 0.16, "−0.3 to 0 eV": 0.18, "0 to 0.3 eV": 0.23, "0 to 1.5 eV": 0.29}, "shares_at_the_fermi_level_percent": {"C 2p": 39, "Hf 5d": 32, "Nb 4d": 25, "the rest": 4}, "states_at_the_fermi_level_per_eV_per_atom_of_its_element": {"Hf 5d": 0.16, "Nb 4d": 0.38, "C 2p": 0.15}}, "structure": {"cell": {"a": 6.51, "b": 9.177, "c": 3.25}, "sites": [["Hf", "2a", 0, 0, 0], ["Hf", "4f", 0.25, 0.25, 0.5], ["Nb", "2b", 0.5, 0, 0], ["C", "4h", 0.255, 0, 0.5], ["C", "4i", 0, 0.2529, 0]], "relaxed_in": "r²SCAN", "starting_structure": "a calculated one from the Alexandria database"}, "ground_state": {"method": "r²SCAN", "program": "our DFT code", "energy_above_hull_meV_per_atom": 1, "magnetic_order": "none"}, "notes_on_the_results": {"notes": ["Part of Hf 5d lies far down, among the s bands, which pull its lower mark down to −11.0 eV, and can pull its centre too, which comes out at −4.39 eV, so neither is given as a value.", "Part of Nb 4d lies far down, among the s bands, which pull its lower mark down to −9.7 eV, and can pull its centre too, which comes out at −4.24 eV, so neither is given as a value.", "Within 1.5 eV of the Fermi level the density of states, per eV and atom and averaged over about 0.1 eV, is highest (0.34) at +1.35 eV. Within 1.5 eV of the Fermi level it is lowest (0.12) at −0.90 eV."]}, "run_times": {"this_property": ["Our DFT code, r²SCAN single point with density of states (8 atoms, 539 k-points, 3,380-point k-mesh for the density of states): 17 s on 16 vCPUs (AMD EPYC)."]}}